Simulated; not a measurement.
{"formula": "AgAlTeSe", "space_group": "Cc", "property": "Raman spectrum", "method": {"name": "harmonic modes at Γ, from force constants by displacements in r²SCAN+rVV10, and Born charges and Raman tensors by perturbation theory in r²SCAN, with Placzek's formula for a powder's areas at 532 nm and 300 K, off resonance", "program": "The DFT code, with our own scripts for the modes, their symmetries and their areas", "known_error": "In our tests on 40 insulators, half of 110 measured Raman lines were met within 1.4%, and nine in ten within 7%; the line of largest area was the one that is measured strongest in 8 of 10 crystals (whose spectra we took from memory), and no efficiency was set against a measured one."}, "notes": ["Strongest means of largest area. Widths aren't calculated, and a narrow line may stand taller.", "Only a few kinds of bond are examined in naming a mode's motion, so it may also stretch others.", "Stability away from Γ wasn't calculated.", "The values leave out spin–orbit coupling.", "The remaining notes are on the crystal's structure and ground state.", "r²SCAN+rVV10 puts Cu's and Ag's filled d levels too high, so such a compound's gap is typically 0.6 to 1.1 eV too narrow, and can close."], "caution": "Some of these results are doubtful; see the notes after them.", "structure": {"cell": {"a": 8.705, "b": 8.71, "c": 7.09, "beta": 126.13}, "sites": [["Ag", "4a", 0, 0.1357, 0], ["Al", "4a", 0.023, 0.3859, 0.4986], ["Te", "4a", 0.1528, 0.1362, 0.7495], ["Se", "4a", 0.1247, 0.3927, 0.2487]], "relaxed_in": "r²SCAN+rVV10", "starting_structure": "a calculated one from the Open Quantum Materials Database"}, "values": {"lines_allowed_by_symmetry": 21, "strongest_line_cm-1": 157, "strongest_line_percent_of_area": 33, "strongest_line_efficiency_1e-9_per_cm_per_sr": 1100, "total_efficiency_1e-9_per_cm_per_sr": 3200, "lines": [{"frequency_cm-1": 28, "symmetry": "A′", "area_percent_of_strongest": null, "kinetic_energy_and_motion": "Ag 61%, Te 21%, Se 16%"}, {"frequency_cm-1": 28, "symmetry": "A″", "area_percent_of_strongest": null, "kinetic_energy_and_motion": "Ag 60%, Te 25%"}, {"frequency_cm-1": 56, "symmetry": "A″", "area_percent_of_strongest": 4, "kinetic_energy_and_motion": "Ag 80%"}, {"frequency_cm-1": 59, "symmetry": "A′", "area_percent_of_strongest": 21, "kinetic_energy_and_motion": "Ag 46%, Te 26%"}, {"frequency_cm-1": 83, "symmetry": "A″", "area_percent_of_strongest": 2, "kinetic_energy_and_motion": "Te 38%, Ag 36%"}, {"frequency_cm-1": 84, "symmetry": "A′", "area_percent_of_strongest": 4, "kinetic_energy_and_motion": "Ag 36%, Se 29%, Te 20%"}, {"frequency_cm-1": 125, "symmetry": "A″", "area_percent_of_strongest": 7, "kinetic_energy_and_motion": "Te 58%, Ag 34%"}, {"frequency_cm-1": 128, "symmetry": "A′", "area_percent_of_strongest": 20, "kinetic_energy_and_motion": "Te 49%, Ag 34%"}, {"frequency_cm-1": 133, "symmetry": "A″", "area_percent_of_strongest": 5, "kinetic_energy_and_motion": "Te 71%, Ag 20%"}, {"frequency_cm-1": 133, "symmetry": "A′", "area_percent_of_strongest": 8, "kinetic_energy_and_motion": "Te 62%, Ag 32%"}, {"frequency_cm-1": 150, "symmetry": "A″", "area_percent_of_strongest": 19, "kinetic_energy_and_motion": "Se 75%, Ag 17%"}, {"frequency_cm-1": 155, "symmetry": "A″", "area_percent_of_strongest": 13, "kinetic_energy_and_motion": "Se 64%, Ag 21%"}, {"frequency_cm-1": 155, "symmetry": "A′", "area_percent_of_strongest": 86, "kinetic_energy_and_motion": "Se 68%, Ag 18%"}, {"frequency_cm-1": 157, "symmetry": "A′", "area_percent_of_strongest": 100, "kinetic_energy_and_motion": "Se 76%"}, {"frequency_cm-1": 184, "symmetry": "A″", "area_percent_of_strongest": 4, "kinetic_energy_and_motion": "Se 63%, Te 32%"}, {"frequency_cm-1": 295, "symmetry": "A′", "area_percent_of_strongest": "<1", "kinetic_energy_and_motion": "Al 81%, Te 18%"}, {"frequency_cm-1": 316, "symmetry": "A″", "area_percent_of_strongest": "<1", "kinetic_energy_and_motion": "Al 82%"}, {"frequency_cm-1": 325, "symmetry": "A″", "area_percent_of_strongest": "<1", "kinetic_energy_and_motion": "Al 88%"}, {"frequency_cm-1": 331, "symmetry": "A′", "area_percent_of_strongest": 2, "kinetic_energy_and_motion": "Al 77%, Se 22%; stretches Al–Se"}, {"frequency_cm-1": 341, "symmetry": "A′", "area_percent_of_strongest": 2, "kinetic_energy_and_motion": "Al 85%; stretches Al–Se"}, {"frequency_cm-1": 355, "symmetry": "A″", "area_percent_of_strongest": "<1", "kinetic_energy_and_motion": "Al 89%; stretches Al–Se"}], "optical_modes_by_where_symmetry_allows_them": {"Raman and infrared": "10A′ + 11A″"}, "mean_electronic_permittivity": 6.92}, "ground_state": {"method": "r²SCAN+rVV10", "program": "dft", "energy_above_hull_meV_per_atom": 25, "magnetic_order": "none"}, "notes_on_the_results": {"notes": ["Its lines under 50 cm⁻¹ aren't counted among the strongest, in the shares or in the efficiencies. They lie close to the laser's own line, and their areas go nearly as the inverse square of an unsure frequency. As calculated, and in percent of the strongest line above 50 cm⁻¹, those areas are 5 at 28 and 4 at 28 cm⁻¹.", "The line at 155 cm⁻¹ is 86% as strong as the strongest, so a small error could make them change places.", "A spectrum might not resolve the strongest and the line at 154.9 cm⁻¹. As one line, they would have an efficiency of 1992 × 10⁻⁹ per cm and steradian, but only vibrations that symmetry makes equal count as one line here.", "In the vibration at 157 cm⁻¹, with the largest move of an atom taken as 0.1 Å, the first-order changes of length include +0.03 Å for Al–Se (2.40 to 2.41 Å long), +0.03 to +0.04 Å for Al–Te (2.61 Å long), −0.12 to 0.00 Å for Ag–Se (2.65 Å long) and −0.02 to 0.00 Å for Ag–Te (2.78 Å long).", "With a least direct gap of only 1.67 eV in r²SCAN+rVV10, the Raman strengths are rough, and in our test a gap of 1.2 eV gave ZnO the wrong strongest line. They grow fast as a gap narrows, so any error in the gap shows in them, and a laser of 2.33 eV that is near the real gap, or above it, gives other strengths, by resonance.", "Polar modes are given at their transverse frequencies, with only the Raman area that is scattered within about 15 cm⁻¹ of those. Their longitudinal and oblique waves scatter at other frequencies, up to 369 cm⁻¹, and are left out of the lines, the total and the shares."]}, "run_times": {"this_property": ["r²SCAN+rVV10 finite-difference Γ-point phonons with their ground state (8 atoms, 75 k-points): 64 s on 16 vCPUs (AMD EPYC).", "r²SCAN DFPT permittivity and Born charges with their ground state (8 atoms, 75 k-points, 6×6×6 k-mesh for the density and further k-points of its own for the field's response): 1.9 min on 16 vCPUs (AMD EPYC).", "r²SCAN DFPT Raman tensors and χ⁽²⁾ with their ground state (8 atoms, 4×4×4 k-mesh, 448-point k-mesh for the density and further k-points of its own for the field's response): 8.7 min on 16 vCPUs (AMD EPYC).", "Together these used 3.1 vCPU-hours."]}}